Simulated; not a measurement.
{"formula": "Cr5Ge3", "space_group": "I4/mcm", "property": "vacancy", "of": {"defect": "Ge vacancy", "site": ["Ge", "4a", 0, 0, 0.25], "charge": 0}, "method": {"name": "r²SCAN supercell, relaxed in a fixed cell", "program": "dft", "known_error": "In 25 pure metals the vacancy's energy was 0.3 eV from the measured one on average and up to 1.1 eV off; no alloy or metallic compound was checked, and of magnetic compounds only two oxides, whose O vacancies were 0.3 and 0.9 eV too high."}, "notes": ["It is in an antiferromagnetic supercell of 48 atoms that repeats every 9.7 Å.", "An element's sites are numbered in the order in which the structure lists them.", "The remaining notes are on the crystal's structure and ground state.", "r²SCAN can give a metal moments that are too large, or that the real one lacks, and can choose the wrong order.", "r²SCAN's large moments on Cr made several metals' volumes over 5% too large in our tests."], "caution": "The crystal's structure or ground state is in some doubt; see the notes after the results.", "values": {"formation_energy_with_its_atom_put_in_its_element_eV": -0.29, "the_same_with_no_atom_moved_eV": 0.05, "element_as": "Ge (space group Fd-3m)", "change_of_net_moment_muB": 0.0}, "structure": {"cell": {"a": 9.737, "c": 4.964}, "sites": [["Cr", "4b", 0, 0.5, 0.25], ["Cr", "16k", 0.0761, 0.2319, 0], ["Ge", "4a", 0, 0, 0.25], ["Ge", "8h", 0.1668, 0.6668, 0]], "relaxed_in": "r²SCAN", "starting_structure": "a calculated one from the Materials Project"}, "ground_state": {"method": "r²SCAN", "program": "dft", "energy_above_hull_meV_per_atom": 0, "magnetic_order": "antiferromagnetic"}, "notes_on_the_results": {"notes": ["Of the sites that DFT relaxed, the cheapest is Ge1. Since its energy is below zero, the perfect crystal would give up some Ge to the element.", "Relaxing moves the nearest atoms: 2 Ge by 0.28 Å inwards on average; 8 Cr by 0.02 Å outwards on average.", "A learned potential (PET-OMat) gave DFT its first guess, and found no other low minimum by pushing the atoms around this vacancy. A further site was relaxed only with that potential, which puts Ge2 higher, though it can misrank them.", "The remaining notes are on the crystal's structure and ground state.", "In its magnetic order, a distortion shifts atoms by up to 0.08 Å, which is averaged out in the structure that is given."]}, "run_times": {"this_property": ["The learned potential PET-OMat, relaxations of a supercell with a vacancy (47 atoms, 2 defect positions): 33 s on 16 vCPUs (AMD EPYC).", "r²SCAN relaxation in a fixed cell, 2 runs (3×3×3 k-mesh, spin-polarised): 1.9 min (48 atoms, 5 steps) and 2.7 min (47 atoms, 6 steps) on 16 vCPUs (AMD EPYC).", "r²SCAN single point, 3 runs (spin-polarised): from 68 s (47 atoms, 3×3×3 k-mesh) to 11 min (47 atoms, 200 k-points) on 16 vCPUs (AMD EPYC), summing to 15 min.", "r²SCAN single point (16 atoms, 81 k-points, spin-polarised): 29 s on 4 vCPUs (AMD EPYC).", "Together these used 5.5 vCPU-hours.", "Its runs, timed or not, include those on the perfect crystal, but not any shared ones behind its element's energy."]}}